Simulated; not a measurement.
{"formula": "TiRhIrPt", "space_group": "Pmmm", "property": "Mössbauer parameters", "of": {"nucleus": "193Ir"}, "method": {"name": "r²SCAN", "program": "dft", "known_error": "These runs use's own PAW data, which differ from the ground state's."}, "notes": ["Spin–orbit coupling is left out, which can move the gradients at and beside Ir and Pt. In our tests it moved some heavy elements' by next to nothing, and Bi's in Bi₂Se₃ by over half."], "values": {"sites": {"Ir": {"isomer_shift_mm_per_s": 0.65, "quadrupole_splitting_mm_per_s": -1.15, "Vzz_1e21_V_per_m2": -7.48, "asymmetry": 0.01, "Vzz_axis": "along c"}}}, "structure": {"cell": {"a": 3.81, "b": 3.862, "c": 3.901}, "sites": [["Ti", "1a", 0, 0, 0], ["Rh", "1d", 0.5, 0, 0.5], ["Ir", "1f", 0.5, 0.5, 0], ["Pt", "1g", 0, 0.5, 0.5]], "relaxed_in": "r²SCAN", "starting_structure": "a calculated one from the Alexandria database"}, "ground_state": {"method": "r²SCAN", "program": "dft", "energy_above_hull_meV_per_atom": 7, "magnetic_order": "none"}, "notes_on_the_results": {"notes": ["The parameters are for atoms at rest. Velocities are for the γ ray of 73 keV. The splitting has the sign of eQVzz, for the ground level's tabulated quadrupole moment Q of +751 mb (Stone, IAEA, INDC(NDS)-0833, 2021).", "By Löwdin's projections in the DFT code, Ir's d orbitals hold 7.96 electrons, and dxy + dx²−y² − (dxz + dyz)/2 − dz² is +0.06, with z along the axis of Vzz. These counts move charge from anions to cations, so they compare only between sites with like neighbours, and to about 0.03 electron. A positive imbalance makes Vzz more positive, but uneven p orbitals, which aren't counted, often outweigh it.", "The isomer shift is against Ir metal, from the density at the nucleus by a straight line that is fitted to the measured shifts of 7 sites. So few sites make the known error itself unsure, and five of them are complex ions, which we calculated in salts of our own choice."]}, "run_times": {"this_property": ["r²SCAN single point with electric field gradients (4 atoms, 17,640 k-points): 4.5 min on 4 vCPUs (Intel Xeon).", "r²SCAN single point with electric field gradients on a coarser k-mesh as a check (4 atoms, 6,750 k-points): 1.7 min on 4 vCPUs (Intel Xeon).", "r²SCAN single point (4 atoms, 3,456 k-points): 44 s on 4 vCPUs (AMD EPYC).", "Together these used 28 vCPU-minutes."]}}